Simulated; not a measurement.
{"formula": "Gd7LuO12", "space_group": "I2_12_12_1", "property": "piezoelectric response", "method": {"name": "r²SCAN, from the Berry phases and stresses of strained cells, the Born charges and the vibrations at Γ, at 0 K, with those charges from Berry phases, and with the electronic permittivity in HSE06, in its magnetic order", "program": "dft", "known_error": "In our tests of r²SCAN on three crystals like wurtzite, d₃₃ was 2 to 20% from the measured one, and a soft crystal's coefficients, or those whose electrons' and atoms' parts largely cancel, can be much further off; none of those tests was on a magnet."}, "notes": ["The coefficients are the independent ones of one domain, in Voigt's notation, with x along a and y in the plane of a and b. e is for a held strain, and d for a free crystal. Both change sign in the inverted crystal.", "The remaining notes are on the crystal's structure and ground state.", "The gap in r²SCAN is typically 20 to 30% too narrow, by our tests.", "r²SCAN can choose the wrong magnetic order, or give one to a crystal that really has none."], "caution": "Some of these results are doubtful; see the notes after them.", "structure": {"cell": {"a": 10.739, "b": 10.742, "c": 10.755}, "sites": [["Gd", "4a", 0.0312, 0, 0.25], ["Gd", "4b", 0.25, 0.4706, 0], ["Gd", "4b", 0.25, 0.9683, 0], ["Gd", "4c", 0, 0.25, 0.0297], ["Gd", "4c", 0, 0.25, 0.5332], ["Gd", "8d", 0.2471, 0.2494, 0.7518], ["Lu", "4a", 0.5324, 0, 0.25], ["O", "8d", 0.1049, 0.3543, 0.877], ["O", "8d", 0.1107, 0.1518, 0.3794], ["O", "8d", 0.1169, 0.1055, 0.6537], ["O", "8d", 0.1215, 0.3906, 0.1502], ["O", "8d", 0.1498, 0.38, 0.6121], ["O", "8d", 0.1508, 0.1209, 0.1084]], "relaxed_in": "r²SCAN", "starting_structure": "a guess, made by putting other elements into another crystal's structure, and relaxing or resizing it with learned potentials"}, "values": {"largest_longitudinal_e_C_per_m2": 0.0, "largest_longitudinal_d_pC_per_N": 0.0, "largest_shear_d_pC_per_N": 0.2, "size_of_hydrostatic_d_pC_per_N": 0.0, "largest_longitudinal_g_mV_m_per_N": 0.2, "largest_thickness_coupling_k2_percent": 0.0, "largest_shear_thickness_coupling_k2_percent": 0.0, "largest_clamped_film_e31f_C_per_m2": 0.01, "largest_harvesting_figure_GPa": 0.0, "e_C_per_m2": {"e14": 0.0, "e25": 0.0, "e36": 0.01}, "d_pC_per_N": {"d14": 0.0, "d25": 0.0, "d36": 0.2}, "elastic_constants_GPa": {"C11": 210, "C12": 111, "C13": 111, "C22": 212, "C23": 111, "C33": 212, "C44": 67.7, "C55": 68.3, "C66": 69.1}}, "ground_state": {"method": "r²SCAN", "program": "dft", "energy_above_hull_meV_per_atom": 4, "magnetic_order": "ferrimagnetic"}, "notes_on_the_results": {"notes": ["Perturbation theory here doesn't take r²SCAN with spin, so the electronic permittivity, on which k² and g rest in part, is HSE06's. The field's k-mesh was a little too coarse. So HSE06's response is corrected by half of the change that PBEsol shows from that mesh to a converged one, since HSE06's electronic permittivity changed by about that share in our tests. Uncorrected, the mean electronic permittivity is 3.68. In our tests HSE06's electronic permittivity was 5% below the measured one in MnO, and 7 to 25% below PBEsol+U's in four oxides.", "The longitudinal e is largest in size along (x, y, z) = (0.58, 0.58, 0.58), at 0.00 C/m². Of that, −0.02 comes from the electrons with the atoms held, and +0.02 from the atoms' shifts.", "A plate's most nearly longitudinal thickness vibration has a coupling k² of under 0.1%, however the plate is cut. A shear thickness vibration's k² is under 0.1% in any cut.", "In a film that its substrate holds in the plane, the transverse coefficient e₃₁,f, which is the charge on its faces for a stretch in the plane, is up to 0.01 C/m² in size, with the film's normal along c. The harvesting figure e₃₁,f²/ε is under 0.1 GPa.", "In size, the largest longitudinal d is 0.0 pC/N, along (x, y, z) = (0.58, 0.58, 0.58). The largest voltage coefficient g of a plate with electrodes on its faces, which is d over the free crystal's permittivity, both along its normal, is 0.2 mV m/N, along (x, y, z) = (0.58, 0.58, 0.58). The largest shear coefficient of any cut is 0.2 pC/N in size, with the field along c, and the shear in the plane normal to the field. The crystal isn't polar, so an equal pressure on all sides gives no polarisation.", "No total e here reaches 0.1 C/m², and two programs' values can differ by 0.02 C/m², so e and the figures that follow from it are rough.", "For comparison, the crystal was relaxed again and calculated wholly in PBEsol. Its volume there is 2.2% smaller. Its gap on the k-mesh is then 3.10 eV. That gives a largest longitudinal e of 0.00 C/m² and d of 0.0 pC/N. That relaxation, and any run in PBEsol with phonons or Berry phases, count in this record's times, but not in its values."]}, "run_times": {"this_property": ["r²SCAN finite-difference Γ-point phonons with their ground state (40 atoms, 3×3×3 k-mesh, spin-polarised): 75 min on 16 vCPUs (AMD EPYC).", "r²SCAN single point with Berry-phase polarisation, 68 runs (40 atoms, 3×3×3 k-mesh, spin-polarised): 6.0 to 12 min each on 16 vCPUs (AMD EPYC), summing to 9.6 h.", "HSE06 single point (40 atoms, 4 k-points, spin-polarised): 78 s on 16 vCPUs (AMD EPYC).", "HSE06 DFPT permittivity and Born charges with their ground state (40 atoms, 4 k-points, spin-polarised): 37 min on 32 vCPUs (AMD EPYC).", "PBEsol single point, 3 runs (40 atoms, spin-polarised): from 29 s (3×3×3 k-mesh) to 64 s (72 k-points) on 16 vCPUs (AMD EPYC), summing to 2.5 min.", "PBEsol single point with band energies, 4 runs (40 atoms, 72 k-points, spin-polarised): from 70 s (bands at 8 k-points) to 2.1 min (bands at 38 k-points) on 16 vCPUs (AMD EPYC), summing to 6.5 min.", "PBEsol DFPT permittivity and Born charges with their ground state, 2 runs (40 atoms, spin-polarised): 5.7 min (4 k-points) and 34 min (3×3×3 k-mesh) on 16 vCPUs (AMD EPYC).", "PBEsol relaxation (40 atoms, 3×3×3 k-mesh, spin-polarised, 6 steps): 51 s on 16 vCPUs (AMD EPYC).", "PBEsol DFPT Γ-point phonons, permittivity and Born charges with their ground state (40 atoms, 3×3×3 k-mesh, spin-polarised): 4.7 h on 16 vCPUs (AMD EPYC).", "PBEsol single point with Berry-phase polarisation, 7 runs (40 atoms, 3×3×3 k-mesh, spin-polarised): 5.7 to 6.7 min each on 16 vCPUs (AMD EPYC), summing to 43 min.", "Together these used 293 vCPU-hours."]}}